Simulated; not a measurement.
{"formula": "ZnMn2O4", "space_group": "I4_1/amd", "property": "surface energy and band edges", "of": {"face": "(1 1 0)", "termination": "half a plane of Zn, with 2 O at 0.91 Å beneath it as cut"}, "method": {"name": "r²SCAN+U (U = 1.7 eV on Mn) on a slab, with HSE06 for the band edges that are marked so", "program": "dft", "known_error": "Magnets with a gap are untested, and on ten faces of other crystals ionisation energies were on average 0.8 eV too low in r²SCAN and 0.4 eV off in HSE06, and up to 1.7 and 1.1 too low. No slab in those tests had a U."}, "notes": ["The slab was started in the crystal's magnetic order, and no other was tried at the face.", "The band edges are the crystal's own, and leave out the face's states in the gap.", "The moments are sizes, for each element's outermost atoms, however deep those lie. Each is within a sphere whose radius is about 0.4 of its atom's shortest bond, so a change in that bond at the face changes the value by that alone.", "The cut leaves half of one plane on each side, and a face that ends in a whole plane can have very different values.", "The cut breaks 10.6 Mn–O (1.92 Å) and 5.3 Zn–O (1.97 Å) bonds per nm², for the two new faces together.", "The slab is bare and stoichiometric. A learned potential (PET-OMat) chose its cut and starting positions, from which r²SCAN+U relaxed it, with its middle held. A reconstruction may have been missed.", "The remaining notes are on the crystal's structure and ground state.", "In our tests on oxides, the gap in r²SCAN with a U missed measured ones by 0.5 eV on average, and was about as often too wide as too narrow.", "r²SCAN+U can choose the wrong magnetic order, or give one to a crystal that really has none."], "caution": "Some of these results are doubtful; see the notes after them.", "structure": {"origin_choice": 2, "cell": {"a": 5.721, "c": 9.265}, "sites": [["Zn", "4a", 0, 0.75, 0.125], ["Mn", "8d", 0, 0, 0.5], ["O", "16h", 0, 0.0237, 0.2546]], "relaxed_in": "r²SCAN+U (U = 1.7 eV on Mn)", "starting_structure": "a measured one from the Crystallography Open Database", "slab": {"atoms": 140, "thickness_A": 20.1, "surface_cell": {"a": 8.12, "b": 9.27, "gamma": 90.0}}}, "values": {"surface_energy_J_per_m2": 1.31, "ionisation_energy_eV": 5.04, "electron_affinity_eV": 3.56, "ionisation_energy_hse06_eV": 5.76, "electron_affinity_hse06_eV": 2.83, "gap_at_face_eV": 0.65, "empty_surface_states_below_conduction_bottom_eV": 0.83, "tensile_surface_stress_averaged_over_directions_N_per_m": 2.7, "outer_atoms_move_out_from_slab_middle_A": {"Zn": -0.87}, "moment_within_spheres_of_topmost_atoms_μB": {"Mn": 3.31}, "their_moment_within_spheres_in_the_crystal_μB": {"Mn": 3.33}}, "ground_state": {"method": "r²SCAN+U", "program": "dft", "energy_above_hull_meV_per_atom": 0, "magnetic_order": "antiferromagnetic"}, "notes_on_the_results": {"notes": ["In HSE06 the crystal and the slab may have their open shells in different states, so its band edges are less sure.", "In the slab's middle, the orbitals that have a U started from the crystal's own filling. Near its faces they went on from a thinner slab's, which had started from that too. The free atoms were slightly shaken. Some or all of the outer Mn ions ended in another filling than the crystal's. The outer ions' other fillings weren't searched, and one may lie lower.", "Another cut of this face, which the learned potential puts about as low or lower, wasn't calculated to the end or failed a check.", "The remaining notes are on the crystal's structure and ground state.", "In its magnetic order, a distortion strains the crystal by up to 0.4%, which is averaged out in the structure that is given."]}, "run_times": {"this_property": ["The learned potential PET-OMat, first guess at the structure, which DFT may not use (14 atoms): 13 s on 4 vCPUs (AMD EPYC).", "The learned potential PET-OMat, screening and relaxations of candidate slabs, 3 runs (at most 96 atoms): from 87 s (1 face) to 4.3 min (13 faces) on 16 vCPUs (AMD EPYC), summing to 8.3 min.", "r²SCAN+U relaxation in a fixed cell, 15 runs (spin-polarised): from 19 s (14 atoms, 80 k-points, 5 steps) to 10 min (140 atoms, 9 k-points, cell with vacuum, 6 steps) on 16 vCPUs, summing to 44 min.", "r²SCAN+U single point, 22 runs (spin-polarised): from 7 s (28 atoms, 54 k-points) to 21 min (70 atoms, 81 k-points, cell with vacuum) on 16 vCPUs, summing to 85 min.", "r²SCAN+U single point, 2 runs (14 atoms, spin-polarised): 31 s (80 k-points) and 35 s (96 k-points) on 4 vCPUs (Intel Xeon).", "r²SCAN+U single point with band energies, 3 runs (140 atoms, spin-polarised, cell with vacuum): from 10 min (8 k-points, bands at 17 k-points) to 24 min (16 k-points, bands at 17 k-points) on 16 vCPUs (Intel Xeon), summing to 49 min.", "r²SCAN+U single point with band energies (14 atoms, 4×4×4 k-mesh, bands at 1 k-point, spin-polarised): 19 s on 4 vCPUs (Intel Xeon).", "HSE06 single point with band energies (14 atoms, 4×4×4 k-mesh, bands at 5 k-points, spin-polarised): 29 s on 16 vCPUs (AMD EPYC).", "HSE06 single point, 3 runs (84 atoms, 4 k-points, spin-polarised, cell with vacuum): 68 min to 2.0 h each on 32 vCPUs (Intel Xeon), summing to 4.3 h.", "HSE06 single point (42 atoms, 16 k-points, spin-polarised, cell with vacuum): 68 min on 16 vCPUs (AMD EPYC).", "Together these used 205 vCPU-hours.", "These runs were for 5 cuts of its faces together."]}}